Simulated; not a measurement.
{"formula": "VCoRhGe", "space_group": "I-4m2", "property": "optical response and colour of a metal", "method": {"name": "r²SCAN", "program": "dft", "known_error": "In our tests on 21 metals, its reflectance near 633 nm missed the measured one by 4 percentage points in the median, but by 19 to 28 in copper, TiN and AuAl₂, and in an earlier test by 38 in VN."}, "notes": ["The spectrum is that of independent particles, without local fields or spin–orbit coupling. The free electrons' damping isn't calculated, but taken as 0.1 eV. The transitions between bands are smeared by 0.1 eV, and their lifetimes, which would smooth peaks and dips, are left out.", "A reflectance is a flat surface's at normal incidence, and the colour is that of its mirror reflection in daylight. They and ε are means over polarisations. The film is free-standing and has that mean ε, and the sunlight is AM1.5G. The sphere is far smaller than the wavelength, and a value for a range is a mean over photon energy.", "These are the figures of the magnetic order that is given, and can change much with that order. The plasma energy and colour can be far off if the moments are false.", "The lowest plasmon is taken as the first energy at which ε₁ rises through zero with an ε₂ under 2, or under 5 if that zero is sharp. The strongest peak of energy loss can lie far higher. Over 8 eV ε₁ often grazes zero, so the plasmon can be many eV wide, and another zero could have counted. Its energy hasn't been tested against measurement.", "The remaining notes are on the crystal's structure and ground state.", "r²SCAN puts the magnetic metals Cr, Fe and Co too low in energy beside many of their compounds, so one that has been made can seem unstable, most of all where that element is among its competing phases.", "r²SCAN can give a metal moments that are too large, or that the real one lacks, and can choose the wrong order."], "values": {"unscreened_plasma_energy_of_free_electrons_eV": 3.0, "least_unscreened_plasma_energy_over_polarisations_eV": 2.76, "polarisation_of_plasmon_and_onset": "across c", "lowest_plasmon_eV": 17.3, "interband_onset_eV": null, "reflectance_percent": {"450 nm": 59, "550 nm": 59, "633 nm": 56, "650 nm": 56}, "permittivity_at_633_nm": {"ε1": 14, "ε2": 31}, "interband_ε2": {"0.5 eV": 60, "0.75 eV": 49, "1 eV": 35, "1.25 eV": 29, "1.5 eV": 26, "2 eV": 32, "3 eV": 25, "5 eV": 10}, "colour_CIELAB": {"L*": 81, "a*": -1, "b*": -1, "C*": 2}, "sunlight_absorbed_by_an_opaque_piece_percent": 42, "daylight_through_a_10_nm_film_percent": 12, "width_of_hyperbolic_range_eV": 0.0, "absorption_of_a_small_sphere_in_water_um2_per_um3": {"400 to 700 nm": 8.4, "700 to 1350 nm": 3.7}, "mean_interband_ε2_from_800_to_2500_nm": 38}, "structure": {"cell": {"a": 3.795, "c": 7.032}, "sites": [["V", "2a", 0, 0, 0], ["Co", "2c", 0, 0.5, 0.25], ["Rh", "2d", 0, 0.5, 0.75], ["Ge", "2b", 0, 0, 0.5]], "relaxed_in": "r²SCAN", "starting_structure": "a calculated one from the Alexandria database"}, "ground_state": {"method": "r²SCAN", "program": "dft", "energy_above_hull_meV_per_atom": 89, "magnetic_order": "ferromagnetic"}, "notes_on_the_results": {"notes": ["The free electrons' plasma energy is 3.00 eV (3.1 across c and 2.8 along c). The plasmon is given for light polarised across c, where the crystal conducts best. That polarisation's ε₁ first rises through zero at 0.50 eV, but with an ε₂ of 59 that is too damped to count as a plasmon. The lowest zero that is sharp, or has little loss, is the plasmon at 17.30 eV.", "Up to 8 eV, the mean ε₂ of the transitions between bands has a local peak of 34 at 2.2 eV. For light polarised across c, the ε₂ of the transitions between bands is already over 1 at 0.3 eV, the lowest energy that is looked at, so no onset is given. A clear window, in which it stays under 1 just above the plasmon, is looked for only where the plasmon lies under 5 eV.", "At 633 nm, depending on the polarisation, it reflects 58% across c and 54% along c, a contrast of 3 points by the unrounded values.", "The absorption of a small sphere of it in water has no strong, clear peak between 0.5 and 5 eV, but rises to 51 μm² per μm³ by 5 eV. The sphere's plasmon needs ε₁ near −3.5 and a small ε₂.", "From 0.3 eV, the lowest energy that is looked at, to 0.50 eV, ε₁ is negative for one polarisation and positive for another, and that is the widest of several such stretches. But to count as hyperbolic it has to be larger in size than ε₂ in both, and no such range is 0.05 eV wide. Within that stretch it comes nearest at 0.30 eV, where ε is −28 + 96i across c and 31 + 69i along c."]}, "run_times": {"this_property": ["r²SCAN single point with independent-particle optics (4 atoms, 4,800 k-points, 65 bands, k·p interpolation between the k-points, spin-polarised): 3.7 min on 4 vCPUs (AMD EPYC)."]}}